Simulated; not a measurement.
{"formula": "LiAlTe2", "space_group": "I-42d", "property": "relaxed structure and formation energy", "method": {"name": "r²SCAN+rVV10", "program": "dft", "known_error": "On compounds with a large volume per atom in our tests, it missed measured formation enthalpies by 0.06 eV per atom and volumes by 1.7% on average. Its competing phases and elements may have used one too. Put on one zero, their energies agreed within 0.13 meV per atom in nine of ten, but about one magnetic run in fifty ended in another state."}, "notes": ["A learned potential took the relaxation's first steps, and DFT finished it. No distortion of lower symmetry was looked for, except any that an order of spins or orbitals brings, so the crystal may be unstable against one.", "The values with spin–orbit coupling rest on a further run, with no atom moved. All the others leave it out.", "The hull is built from a list of measured and predicted phases of these elements, in the same method. Most of those were relaxed by a learned potential and then loosely by DFT, which in a few left the potential's cell as it was.", "The formation energy is relative to bcc Li, fcc Al and trigonal Te.", "The gap in r²SCAN+rVV10 is typically 20 to 30% too narrow, by our tests.", "With spin–orbit coupling a gap in r²SCAN+rVV10 is usually too narrow, so it needn't be nearer the real one than the gap without."], "structure": {"cell": {"a": 6.35, "c": 11.766}, "sites": [["Li", "4a", 0, 0, 0], ["Al", "4b", 0, 0, 0.5], ["Te", "8d", 0.2669, 0.25, 0.125]], "relaxed_in": "r²SCAN+rVV10", "before_relaxation": {"source": "a measured one from the Crystallography Open Database", "space_group": "I-42d", "cell": {"a": 6.352, "c": 11.69}, "sites": [["Li", "4a", 0, 0, 0], ["Al", "4b", 0, 0, 0.5], ["Te", "8d", 0.2692, 0.25, 0.125]]}}, "values": {"formation_energy_eV_per_atom": -0.827, "energy_above_hull_meV_per_atom": 0, "cohesive_energy_eV_per_atom": 3.42, "band_gap_eV": 2.67, "gap_is_direct": true, "least_direct_gap_eV": 2.67, "density_g_per_cm3": 4.05, "volume_Å3_per_atom": 29.65, "magnetic_order": "none", "formation_energy_with_spin_orbit_eV_per_atom": -0.818, "band_gap_with_spin_orbit_eV": 2.45, "least_direct_gap_with_spin_orbit_eV": 2.45, "dimensions_of_bonding": 3, "is_polar": false, "nearest_neighbours_Å": {"Al–Te": 2.62, "Li–Te": 2.75}, "neighbours": {"Li": "4 Te at 2.75 Å [LiTe₄ tetrahedron, angles 107 to 115°]", "Al": "4 Te at 2.62 Å [AlTe₄ tetrahedron]", "Te": "2 Al at 2.62 Å and 2 Li at 2.75 Å"}, "lowest_mixture_of_other_formulas": [{"formula": "Al2Te3", "space_group": "P2_1/c", "share_of_atoms": 0.625, "formation_energy_eV_per_atom": -0.526, "structure_is_from": "the Materials Project"}, {"formula": "Li2Te", "space_group": "Fm-3m", "share_of_atoms": 0.375, "formation_energy_eV_per_atom": -1.178, "structure_is_from": "the Materials Project"}], "energy_above_that_mixture_meV_per_atom": -56}, "measured": ["Measured at an unlisted temperature: a = 6.352 Å and c = 11.690 Å (Inorganic Chemistry, 2000; COD 4321119). The relaxed volume is 0.6% larger. In the measured cell, the relaxed fractional coordinates put every atom within 0.02 Å of its measured place."], "notes_on_the_results": {"notes": ["Through its 4 Te, Li shares corners with 4 Li (Li–Te–Li 104°) and 8 Al. Through its 4 Te, Al shares corners with 8 Li and 4 Al (Al–Te–Al 111°).", "Another structure of this formula, one built by analogy with a form of LiAlSe₂, in space group Pna2_1, lies 4 meV per atom above the crystal, which counts as a tie, and has nearly the same volume.", "The relaxed crystal is itself among the listed phases, one from the Materials Project, and the Materials Project or the COD lists a sample in its space group.", "No moments survive from a start with parallel spins.", "The band gap is direct, at Γ."]}, "run_times": {"relaxation_and_ground_state": ["The learned potential PET-MAD, first guess at the structure, which DFT may not use (8 atoms): 11 s on 4 vCPUs (Intel Xeon).", "r²SCAN+rVV10 single point, 2 runs (8 atoms): 4 s (3×3×3 k-mesh) and 17 s (36 k-points, spin-polarised) on 4 vCPUs.", "r²SCAN+rVV10 single point (8 atoms, 200 k-points): 4 s on 16 vCPUs (AMD EPYC).", "r²SCAN+rVV10 relaxation (8 atoms, 36 k-points, 5 steps): 7 s on 4 vCPUs (Intel Xeon 6975P-C).", "r²SCAN+rVV10 single point with band energies, 2 runs (8 atoms, 36 k-points): 9 s (bands at 49 k-points) and 9 s (bands at 10 k-points) on 4 vCPUs.", "r²SCAN+rVV10+SOC single point with band energies, 2 runs (8 atoms, 3×3×3 k-mesh): 15 s (with a search for the band edges over many further k-points) and 19 s (bands at 9 k-points) on 4 vCPUs (Intel Xeon 6975P-C).", "Together these used 7.1 vCPU-minutes."]}}